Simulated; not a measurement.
{"formula": "LiZnPSe4", "space_group": "I-4", "property": "relaxed structure and formation energy", "method": {"name": "r²SCAN+rVV10", "program": "dft"}, "notes": ["A learned potential took the relaxation's first steps, and DFT finished it. No distortion of lower symmetry was looked for, except any that an order of spins or orbitals brings, so the crystal may be unstable against one.", "The hull is built from a list of measured and predicted phases of these elements, in the same method. Most of those were relaxed by a learned potential and then loosely by DFT, which in a few left the potential's cell as it was.", "Our list of phases has no other structure of this formula, so none was compared.", "The gap in r²SCAN+rVV10 is typically 20 to 30% too narrow, by our tests."], "values": {"formation_energy_eV_per_atom": -0.599, "energy_above_hull_meV_per_atom": 23, "cohesive_energy_eV_per_atom": 3.12, "band_gap_eV": 1.96, "gap_is_direct": false, "least_direct_gap_eV": 2.4, "density_g_per_cm3": 4.09, "volume_Å3_per_atom": 24.29, "magnetic_order": "none", "dimensions_of_bonding": 3, "is_polar": false, "nearest_neighbours_Å": {"P–Se": 2.22, "Zn–Se": 2.44, "Li–Se": 2.53}, "neighbours": {"Li": "4 Se at 2.53 Å [LiSe₄ tetrahedron, angles 105 to 120°]", "Zn": "4 Se at 2.44 Å [ZnSe₄ tetrahedron, angles 106 to 117°]", "P": "4 Se at 2.22 Å", "Se": "1 P at 2.22 Å, 1 Zn at 2.44 Å and 1 Li at 2.53 Å"}, "lowest_mixture_of_other_formulas": [{"formula": "Li4P2Se6", "space_group": "P-3m1", "share_of_atoms": 0.429, "formation_energy_eV_per_atom": -0.858, "structure_is_by_analogy": true}, {"formula": "Zn2P2Se6", "space_group": "R-3", "share_of_atoms": 0.357, "formation_energy_eV_per_atom": -0.381, "structure_is_by_analogy": true}, {"formula": "ZnSe", "space_group": "F-43m", "share_of_atoms": 0.143, "formation_energy_eV_per_atom": -0.828, "structure_is_from": "the Materials Project"}, {"formula": "Se", "share_of_atoms": 0.071}], "energy_above_that_mixture_meV_per_atom": 23}, "structure": {"cell": {"a": 6.021, "c": 9.38}, "sites": [["Li", "2a", 0, 0, 0], ["Zn", "2b", 0, 0, 0.5], ["P", "2c", 0, 0.5, 0.25], ["Se", "8g", 0.2213, 0.2666, 0.3647]], "relaxed_in": "r²SCAN+rVV10", "before_relaxation": {"source": "a calculated one, made by putting other elements into a structure from the Materials Project or the Crystallography Open Database and relaxing it with the learned potential PET-OMat", "space_group": "I-4", "cell": {"a": 6.149, "c": 9.586}, "sites": [["Li", "2a", 0, 0, 0], ["Zn", "2b", 0, 0, 0.5], ["P", "2c", 0, 0.5, 0.25], ["Se", "8g", 0.2168, 0.2699, 0.3662]]}}, "notes_on_the_results": {"notes": ["Through its 4 Se, Li shares corners with 4 Zn and 4 P. Through its 4 Se, Zn shares corners with 4 Li and 4 P. Through its 4 Se, P shares corners with 4 Li and 4 Zn.", "The formation energy is relative to bcc Li, hcp Zn, black P (measured enthalpies usually start from red P or else from white P, which lies higher) and trigonal Se.", "No moments survive from a start with parallel spins.", "The band gap is indirect, from the zone-boundary point k = (0.5, 0.5, 0) to the zone-boundary point k = (0, 0, 1). The least direct gap lies at the zone-boundary point k = (0.5, 0.5, 0). Here k is in the reciprocal axes of the conventional cell."], "on_the_method": {"known_error": "On compounds with a large volume per atom in our tests, it missed measured formation enthalpies by 0.06 eV per atom and volumes by 1.7% on average. Its competing phases and elements may have used any of our builds. Put on one zero, their energies agreed within 0.13 meV per atom in nine of ten, but about one magnetic run in fifty ended in another state."}}, "run_times": {"relaxation_and_ground_state": ["The learned potential PET-MAD, first guess at the structure, which DFT may not use (7 atoms): 12 s on 4 vCPUs (AMD EPYC).", "r²SCAN+rVV10 single point, 2 runs (7 atoms): 19 s (4×4×4 k-mesh, spin-polarised) and 20 s (6×6×6 k-mesh) on 4 vCPUs (Intel Xeon).", "r²SCAN+rVV10 relaxation (7 atoms, 4×4×4 k-mesh, 5 steps): 15 s on 4 vCPUs (Intel Xeon).", "r²SCAN+rVV10 single point with band energies, 2 runs (7 atoms, 4×4×4 k-mesh): 9 s (bands at 18 k-points) and 16 s (bands at 62 k-points) on 4 vCPUs (Intel Xeon).", "Together these used 6.1 vCPU-minutes."]}}